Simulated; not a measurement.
{"material": "amorphous SiO₂/largely crystalline HfO₂ with an oxide layer of 75% Eu and 25% Pr", "family": "dipole layers between amorphous silica and largely crystalline hafnia", "design": {"dopant": "Eu", "codopant": "Pr", "share": 25}, "added_cations_1e14_per_cm2": {"Eu": 5.44, "Pr": 1.81}, "method": "Learned potentials made this structure. NEP89 quenched the two films, and PET-MAD relaxed them, and then, with every mass set to 25 u, melted the middle of the stack at 5000 K, held it at 3200 K for 4.5 ps, cooled it to 1400 K in 9 ps and then to 100 K, and relaxed it. r²SCAN in VASP at 420 eV (PAW, Γ point, dipole correction) then relaxed it for up to 12 steps, towards 0.12 eV/Å. Atoms tagged 0 stayed where the potentials put them, and those tagged 2 moved as one body. A threshold shift is the vacuum step of a blank, which is the same stack with a layer of HfO₂, less this stack's. The learned potential is poor for open 4f shells, so it melted Y in place of Eu, and only the DFT relaxation tells the two apart. There Eu is trivalent, with its 4f electrons held in the core, so their levels are left out of the gap. The learned potential is poor for open 4f shells, so it melted La in place of Pr, and only the DFT relaxation tells the two apart. There Pr is trivalent, with its 4f electrons held in the core, so their levels are left out of the gap. Our DFT code has no PAW file of Eu, Gd or Yb with 4f in the core, so VASP calculated these cells. The undoped ones are our DFT code's.", "check_against_measurements": "This method missed its check: for six elements, differences between mean shifts were 0.32 V off, where 0.25 was allowed and predicting no change gives 0.44. That supports a large change's direction, and not its size. The other quantities are unchecked. No measured shift was compared for Eu. No measured shift was compared for Pr.", "limits": "There is no silicon channel, gate metal or fixed charge, and the layer was put at the interface by hand. The potentials have no explicit long-range electrostatics. PET-MAD's energies favour large dipoles more than r²SCAN's do, so it probably exaggerates differences between layers. The slab's free faces can set its gap. The melt's height is fixed by an assumed volume for each oxide, which the added thickness mostly repeats.", "note": "This is one small glass. Its step scatters from glass to glass by 0.6 to 1.2 V, depending on the layer, so only the mean of many is a prediction. A state's shares are of its weight inside VASP's PAW spheres, and another division would give other shares.", "caution": "Some of these results are doubtful; see the notes after them.", "zero_of_the_shifts": "The blank only adds HfO₂ to HfO₂, which should shift nothing, yet its vacuum step lies 0.26 ± 0.05 V from that of the stack with no layer, for an unknown cause. So the zero of these shifts is unsure by about that much, and those from the blank were mostly more negative than the measured ones.", "threshold_shift_of_all_cells_V": {"mean": -0.383, "standard_error": 0.066, "cells": 128, "mean_from_the_stack_with_no_layer": -0.118}, "r2SCAN": {"vacuum_step_hafnia_less_silica_eV": -1.231, "slab_gap_eV": 3.694, "highest_filled_state_shares": {"O": 0.94, "Si": 0.0, "Hf": 0.06, "Eu": 0.0, "Pr": 0.0}, "lowest_empty_state_shares": {"O": 0.24, "Si": 0.02, "Hf": 0.35, "Eu": 0.35, "Pr": 0.03}, "threshold_shift_V": -0.414, "largest_force_left_eV_per_angstrom": 0.305, "dopants": {"Eu": {"effective_coordination_number": 4.91, "oxygen_bond_angstrom": 2.264, "share_of_its_oxygens_on_Si": 0.48, "share_of_its_oxygens_on_Hf": 0.52}, "Pr": {"effective_coordination_number": 5.23, "oxygen_bond_angstrom": 2.401, "share_of_its_oxygens_on_Si": 0.5, "share_of_its_oxygens_on_Hf": 0.5}}, "Si_O_Si_bridges": 41, "oxygens_on_one_Si": 14, "O_O_bonds": 0}, "structure_from_the_learned_potentials": {"cell_angstrom": [10.5, 10.5, 29.0], "elements": "O Si Si O O Si Si O O Si O O Si O O O O O Si O O O O O O O O O Si O O Si O O O Si Si O O O Si O O O Si O O Si O O Si Si Si O Si O O O O Si O O Si Si Si O Si Si O O O O O O Hf O Hf Hf O O O O Hf Hf O Hf O O O O O O Hf Hf O O Hf Hf O O Hf O O Hf Hf O O O O Hf Hf O O Hf O O Hf O O O O O Hf O O Hf O Hf O Hf O O O O Hf O O O Hf O O O O Hf O Eu O Eu Eu O O O Pr Eu O O O O Eu O Eu O O Pr", "tags": "01110100000101101000111101010101000000001111011110100011100101011101100111221122212122111222121122112212222111121121112212121211122222121122112111111111111111111111", "positions_angstrom": [[0.079, 10.281, 7.468], [8.345, 1.841, 10.342], [10.102, 5.828, 12.362], [0.856, 3.585, 9.596], [1.404, 2.57, 7.264], [6.885, 3.87, 8.774], [5.028, 10.358, 6.832], [2.867, 2.865, 5.154], [10.083, 4.404, 7.487], [9.795, 4.608, 5.876], [2.537, 8.238, 8.236], [8.139, 3.294, 9.685], [1.362, 2.436, 5.642], [10.224, 7.369, 11.734], [4.377, 1.405, 10.182], [9.0, 10.304, 5.309], [0.736, 4.716, 11.874], [5.268, 10.115, 8.411], [1.043, 3.939, 8.064], [8.203, 4.44, 5.525], [8.715, 9.142, 9.03], [5.568, 3.585, 9.708], [0.92, 2.072, 11.82], [0.805, 8.933, 10.075], [4.459, 1.349, 6.528], [1.861, 8.553, 12.765], [0.972, 0.906, 5.252], [6.994, 1.016, 10.032], [0.024, 10.211, 5.83], [3.714, 4.924, 17.52], [4.045, 9.175, 6.299], [4.575, 2.901, 10.806], [6.815, 3.069, 7.308], [0.403, 8.743, 5.309], [2.076, 5.134, 7.669], [9.358, 0.05, 8.52], [3.682, 5.298, 7.891], [0.218, 3.483, 5.115], [10.279, 6.094, 5.426], [7.656, 1.917, 5.189], [3.167, 6.415, 10.568], [4.182, 0.442, 15.439], [10.188, 1.45, 14.073], [3.019, 3.417, 10.996], [0.621, 7.326, 6.049], [3.927, 5.513, 9.463], [5.245, 2.975, 12.272], [5.54, 0.334, 9.858], [8.76, 1.826, 11.923], [2.228, 7.192, 5.838], [0.625, 8.774, 11.724], [4.264, 2.882, 6.0], [7.805, 0.562, 6.054], [8.265, 0.832, 7.599], [5.178, 8.292, 11.496], [3.269, 5.864, 12.061], [7.158, 5.441, 8.58], [6.435, 10.212, 6.05], [4.238, 3.925, 7.257], [2.65, 4.277, 16.396], [4.31, 6.599, 7.137], [1.63, 6.57, 9.952], [3.308, 7.849, 6.847], [1.411, 3.424, 11.091], [1.202, 7.809, 8.955], [9.654, 1.101, 9.699], [7.058, 3.302, 5.737], [10.192, 1.224, 12.489], [3.896, 7.866, 10.615], [5.545, 3.432, 5.12], [0.199, 7.421, 7.634], [10.346, 10.124, 12.168], [2.156, 2.755, 16.621], [7.832, 6.797, 16.803], [4.175, 3.662, 22.359], [0.293, 3.665, 23.833], [8.327, 0.268, 18.705], [8.43, 8.621, 16.172], [5.59, 5.417, 21.876], [3.061, 5.412, 22.071], [2.735, 0.161, 23.881], [8.614, 8.821, 18.326], [6.838, 1.911, 23.459], [7.985, 6.893, 18.869], [8.312, 5.413, 22.071], [6.839, 8.911, 23.459], [1.882, 9.794, 16.186], [3.444, 4.305, 14.953], [9.644, 3.698, 20.113], [7.984, 7.161, 23.883], [5.544, 3.665, 23.831], [5.588, 1.915, 21.874], [8.387, 3.743, 18.425], [1.59, 8.91, 23.46], [6.65, 1.9, 15.388], [8.449, 7.731, 14.422], [1.589, 5.411, 23.461], [4.176, 7.163, 22.36], [4.398, 3.573, 20.124], [6.132, 7.62, 18.722], [1.589, 1.912, 23.459], [0.294, 0.165, 23.832], [10.442, 7.855, 16.48], [9.427, 3.662, 22.359], [9.426, 7.164, 22.359], [0.293, 7.167, 23.835], [0.339, 1.916, 21.875], [1.723, 4.056, 19.693], [1.835, 0.971, 18.843], [1.886, 7.911, 17.044], [0.322, 5.584, 19.767], [3.062, 8.911, 22.071], [6.277, 8.935, 15.992], [5.906, 0.377, 16.502], [7.985, 0.161, 23.882], [7.022, 5.077, 18.786], [2.734, 0.906, 17.099], [8.638, 3.899, 16.4], [2.734, 7.159, 23.884], [3.061, 1.914, 22.07], [9.425, 6.993, 20.277], [8.311, 8.913, 22.071], [3.384, 5.212, 19.509], [2.735, 3.661, 23.885], [4.577, 1.546, 17.745], [9.425, 0.163, 22.358], [4.299, 0.195, 20.267], [0.434, 1.972, 19.736], [9.626, 0.447, 20.203], [4.174, 0.163, 22.358], [5.543, 0.166, 23.832], [0.34, 5.417, 21.876], [8.312, 1.913, 22.069], [5.543, 7.166, 23.834], [4.8, 8.823, 19.547], [0.34, 8.916, 21.875], [8.168, 0.151, 16.595], [6.284, 10.353, 18.642], [6.84, 5.411, 23.46], [5.59, 8.915, 21.876], [4.036, 7.032, 20.22], [1.762, 6.623, 18.794], [7.985, 3.661, 23.883], [5.318, 1.807, 19.652], [6.119, 5.386, 14.664], [9.724, 5.782, 15.926], [6.498, 7.389, 11.17], [2.303, 5.962, 13.899], [8.927, 1.939, 15.656], [9.607, 5.489, 18.201], [5.487, 9.804, 11.089], [9.65, 1.886, 18.033], [5.461, 6.713, 16.561], [3.32, 9.277, 14.274], [8.559, 5.543, 12.065], [3.112, 7.429, 15.461], [1.45, 5.361, 16.203], [4.994, 8.198, 13.124], [7.032, 6.717, 13.223], [3.561, 8.809, 18.0], [5.384, 3.378, 14.304], [7.224, 2.157, 19.068], [0.089, 5.882, 13.907], [8.26, 7.031, 9.651]]}, "structure_after_r2SCAN": {"cell_angstrom": [10.5, 10.5, 29.0], "elements": "O Si Si O O Si Si O O Si O O Si O O O O O Si O O O O O O O O O Si O O Si O O O Si Si O O O Si O O O Si O O Si O O Si Si Si O Si O O O O Si O O Si Si Si O Si Si O O O O O O Hf O Hf Hf O O O O Hf Hf O Hf O O O O O O Hf Hf O O Hf Hf O O Hf O O Hf Hf O O O O Hf Hf O O Hf O O Hf O O O O O Hf O O Hf O Hf O Hf O O O O Hf O O O Hf O O O O Hf O Eu O Eu Eu O O O Pr Eu O O O O Eu O Eu O O Pr", "tags": "01110100000101101000111101010101000000001111011110100011100101011101100111221122212122111222121122112212222111121121112212121211122222121122112111111111111111111111", "positions_angstrom": [[0.079, 10.281, 7.468], [8.302, 1.824, 10.34], [9.906, 5.784, 12.258], [0.793, 3.571, 9.584], [1.404, 2.57, 7.264], [6.861, 3.875, 8.77], [5.028, 10.358, 6.832], [2.867, 2.865, 5.154], [10.083, 4.404, 7.487], [9.795, 4.608, 5.876], [2.537, 8.238, 8.236], [8.096, 3.276, 9.688], [1.362, 2.436, 5.642], [10.029, 7.323, 11.596], [4.309, 1.432, 10.096], [9.0, 10.304, 5.309], [0.648, 4.721, 11.839], [5.268, 10.115, 8.411], [1.043, 3.939, 8.064], [8.203, 4.44, 5.525], [8.715, 9.153, 9.032], [5.536, 3.596, 9.701], [0.86, 2.06, 11.831], [0.781, 8.912, 10.057], [4.459, 1.349, 6.528], [1.664, 8.344, 12.744], [0.972, 0.906, 5.252], [6.949, 0.996, 10.05], [0.024, 10.211, 5.83], [3.37, 4.728, 17.487], [4.045, 9.175, 6.299], [4.511, 2.908, 10.764], [6.815, 3.069, 7.308], [0.403, 8.743, 5.309], [2.076, 5.134, 7.669], [9.358, 0.05, 8.52], [3.682, 5.298, 7.891], [0.218, 3.483, 5.115], [10.279, 6.094, 5.426], [7.656, 1.917, 5.189], [3.138, 6.418, 10.557], [3.85, 0.443, 15.381], [10.133, 1.342, 14.067], [2.944, 3.401, 10.968], [0.621, 7.326, 6.049], [3.926, 5.536, 9.456], [5.154, 2.932, 12.241], [5.484, 0.355, 9.852], [8.707, 1.793, 11.927], [2.228, 7.192, 5.838], [0.496, 8.696, 11.668], [4.264, 2.882, 6.0], [7.805, 0.562, 6.054], [8.265, 0.832, 7.599], [5.071, 8.342, 11.472], [3.319, 5.813, 12.023], [7.112, 5.439, 8.56], [6.435, 10.212, 6.05], [4.238, 3.925, 7.257], [2.281, 4.157, 16.356], [4.31, 6.599, 7.137], [1.601, 6.553, 9.947], [3.308, 7.849, 6.847], [1.338, 3.404, 11.071], [1.191, 7.796, 8.94], [9.628, 1.102, 9.707], [7.058, 3.302, 5.737], [10.137, 1.173, 12.476], [3.787, 7.906, 10.604], [5.545, 3.432, 5.12], [0.199, 7.421, 7.634], [10.274, 10.076, 12.124], [1.702, 2.664, 16.602], [7.474, 6.635, 16.767], [3.812, 3.361, 22.277], [-0.07, 3.364, 23.752], [7.967, 0.057, 18.647], [8.104, 8.426, 16.162], [5.227, 5.116, 21.794], [2.698, 5.111, 21.989], [2.372, -0.14, 23.8], [8.26, 8.61, 18.288], [6.476, 1.61, 23.378], [7.68, 6.671, 18.81], [7.949, 5.112, 21.99], [6.476, 8.61, 23.378], [1.689, 9.553, 16.261], [3.05, 4.104, 14.909], [9.255, 3.426, 20.046], [7.621, 6.86, 23.801], [5.181, 3.364, 23.749], [5.225, 1.614, 21.792], [7.997, 3.525, 18.346], [1.227, 8.609, 23.379], [6.355, 1.696, 15.415], [8.136, 7.504, 14.423], [1.226, 5.11, 23.38], [3.813, 6.862, 22.279], [4.02, 3.277, 20.06], [5.867, 7.43, 18.803], [1.226, 1.61, 23.378], [-0.069, -0.136, 23.751], [10.102, 7.7, 16.469], [9.064, 3.361, 22.278], [9.063, 6.863, 22.278], [-0.07, 6.866, 23.754], [-0.024, 1.615, 21.794], [1.344, 3.749, 19.642], [1.487, 0.802, 18.745], [1.575, 7.611, 17.0], [-0.044, 5.282, 19.7], [2.699, 8.61, 21.99], [5.862, 8.787, 15.948], [5.559, 0.211, 16.49], [7.622, -0.14, 23.8], [6.657, 4.883, 18.642], [2.359, 0.822, 17.001], [8.248, 3.687, 16.325], [2.371, 6.858, 23.802], [2.698, 1.613, 21.988], [9.099, 6.704, 20.217], [7.948, 8.612, 21.989], [3.002, 4.932, 19.491], [2.372, 3.36, 23.803], [4.18, 1.318, 17.727], [9.062, -0.138, 22.276], [3.929, -0.098, 20.196], [0.066, 1.74, 19.671], [9.262, 0.199, 20.129], [3.812, -0.138, 22.277], [5.18, -0.135, 23.75], [-0.023, 5.116, 21.795], [7.948, 1.612, 21.988], [5.18, 6.864, 23.753], [4.446, 8.522, 19.544], [-0.023, 8.614, 21.794], [7.819, -0.073, 16.562], [5.926, 10.158, 18.611], [6.477, 5.11, 23.379], [5.227, 8.614, 21.795], [3.7, 6.724, 20.181], [1.413, 6.314, 18.782], [7.622, 3.36, 23.802], [4.959, 1.524, 19.618], [5.715, 5.254, 14.734], [9.348, 5.605, 15.816], [6.377, 7.438, 11.111], [2.076, 5.836, 13.757], [8.677, 1.714, 15.6], [9.254, 5.228, 18.132], [5.356, 9.867, 11.117], [9.292, 1.667, 17.974], [5.068, 6.606, 16.653], [3.142, 9.124, 14.295], [8.379, 5.473, 11.915], [2.868, 7.219, 15.422], [1.146, 5.322, 16.188], [4.872, 8.165, 13.086], [6.688, 6.498, 13.186], [3.363, 8.22, 17.92], [5.061, 3.186, 14.34], [6.842, 1.942, 18.983], [-0.174, 5.846, 13.812], [8.144, 7.065, 9.676]]}, "notes_on_the_results": {"known_limit": "Where our DFT code holds a lanthanide's 4f shell in the core, it uses pslibrary's PAW files with an added f projector. That projector was set by agreement with VASP, so a repeat in VASP isn't wholly independent. "}, "run_times": ["melt and quench of 2 cells with the learned potential PET-MAD, 64 runs (164 atoms): 2,054 to 5,279 s each on 4 vCPUs (AMD EPYC, Intel Xeon).", "r²SCAN relaxation in VASP, 128 runs (164 atoms): 1,186 to 5,922 s each on 16 vCPUs (AMD EPYC, Intel Xeon).", "HSE06 single point in VASP, 4 runs (164 atoms): 1,214 to 2,394 s each on 16 vCPUs (AMD EPYC)."]}